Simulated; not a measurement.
{"formula": "Cs3Sb", "space_group": "Fm-3m", "property": "refractive index and optical absorption", "method": {"name": "r²SCAN+rVV10 by independent particles, moved to HSE06's gap, without excitons, local fields, phonons or spin–orbit coupling", "program": "dft", "known_error": "In our tests on 54 crystals with direct gaps over 1.2 eV, it missed the refractive index measured below the gap by 3% on average, while Abbe numbers were about a quarter too high, and absorption near the edge was often only half the measured."}, "notes": ["The onsets share the error of HSE06's gap. In our tests on 150 semiconductors to which it gave 1 to 4 eV, HSE06 missed the measured gap by 0.3 eV on average, and was up to about 1 eV too narrow in ionic ones.", "The remaining notes are on the crystal's structure and ground state.", "The gap in r²SCAN+rVV10 is typically 20 to 30% too narrow, by our tests.", "With spin–orbit coupling a gap in r²SCAN+rVV10 is usually too narrow, so it needn't be nearer the real one than the gap without."], "caution": "Some of these results are doubtful; see the notes after them.", "structure": {"cell": {"a": 9.084}, "sites": [["Cs", "4a", 0, 0, 0], ["Cs", "8c", 0.25, 0.25, 0.25], ["Sb", "4b", 0.5, 0.5, 0.5]], "relaxed_in": "r²SCAN+rVV10", "starting_structure": "a calculated one from the Materials Project"}, "values": {"refractive_index_at_long_wavelengths": 2.62, "electronic_permittivity": 6.89, "refractive_index_at_589_nm": 3.68, "abbe_number": null, "onset_of_direct_absorption_at_1_per_μm_eV": 1.77, "onset_above_band_gap_eV": 0.27, "onset_of_direct_absorption_at_10_per_μm_eV": 2.09, "direct_absorption_at_589_nm_per_μm": 12, "efficiency_of_an_ideal_solar_cell_0.5_μm_thick_by_direct_absorption_percent": 22.2}, "measured": ["Measured on Cs3Sb (phase not stated): refractive index 3.61 (at 1064 nm).", "Measured on Cs3Sb (phase not stated): refractive index 0.378 (at 206 nm).", "Measured on Cs3Sb (phase not stated): refractive index 3.81 (at 650 nm)."], "ground_state": {"method": "r²SCAN+rVV10", "program": "dft", "energy_above_hull_meV_per_atom": 5, "magnetic_order": "none"}, "notes_on_the_results": {"notes": ["Every transition is moved up by 0.28 eV, which makes the least direct gap 1.76 eV, as in HSE06. The band gap in HSE06 is 1.49 eV, and without phonons nothing is absorbed between the two.", "The transition across r²SCAN+rVV10's least direct gap, at X, is allowed: its Kane energy 2|p|²/m is 2.11 eV, as a mean over polarisations. That is summed over the 2 transitions within about 0.03 eV of the lowest.", "Up to 9 eV, the mean ε₂, smoothed, has peaks of 13 at 3.0 eV, 10 at 3.6 eV and 1.6 at 7.1 eV.", "Light of 589 nm lies above the direct gap, so the index there is the real part of a complex one, which we haven't tested and which can change fast with the wavelength. The index doesn't rise from 656 nm to 486, where it is 3.35 and 3.32, so it has no Abbe number.", "Sunlight (AM1.5G) offers 29.2 mA/cm² above the band gap of 1.49 eV, of which a film 500 nm thick on a mirror, with no reflection at its front, absorbs 20.4 by direct transitions. With only the radiative loss of a perfect absorber with that gap, a film's efficiency would be 22.2%.", "Spin–orbit coupling, which is left out, narrows the least direct gap by 0.12 eV, and may move the onsets by as much.", "The remaining notes are on the crystal's structure and ground state.", "The crystal lies 5 meV per atom above another structure of this formula, one from our own calculations in space group Pmmn."]}, "run_times": {"this_property": ["HSE06 single point with band energies (4 atoms, 5×5×5 k-mesh, bands at 3 k-points): 18 s on 16 vCPUs (AMD EPYC).", "r²SCAN+rVV10 single point with independent-particle optics, 2 runs (4 atoms, 5×5×5 k-mesh): 9 s (1 k-point for the optics, 9 empty bands) and 19 s (32 empty bands) on 4 vCPUs (AMD EPYC).", "Together these used 6.7 vCPU-minutes."]}}